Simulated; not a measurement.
{"formula": "In7Te10", "space_group": "R32", "property": "refractive index and optical absorption", "method": {"name": "r²SCAN+rVV10 by independent particles, moved to HSE06's gap, without excitons, local fields, phonons or spin–orbit coupling", "program": "dft", "known_error": "In our tests on 54 crystals with direct gaps over 1.2 eV, it missed the refractive index measured below the gap by 3% on average, while Abbe numbers were about a quarter too high, and absorption near the edge was often only half the measured."}, "notes": ["If p, d or f levels of Te form a band edge, spin–orbit coupling mixes them, which can shrink the spread between polarisations.", "The onsets share the error of HSE06's gap. In our tests on 150 semiconductors to which it gave 1 to 4 eV, HSE06 missed the measured gap by 0.3 eV on average, and was up to about 1 eV too narrow in ionic ones.", "The remaining notes are on the crystal's structure and ground state.", "The gap in r²SCAN+rVV10 is typically 20 to 30% too narrow, by our tests.", "With spin–orbit coupling a gap in r²SCAN+rVV10 is usually too narrow, so it needn't be nearer the real one than the gap without."], "caution": "Some of these results are doubtful; see the notes after them.", "structure": {"cell": {"a": 14.998, "c": 19.016}, "sites": [["In", "6c", 0, 0, 0.073], ["In", "18f", -0.001, 0.5789, 0.2512], ["In", "18f", 0.0833, 0.8884, 0.2699], ["Te", "6c", 0, 0, 0.3362], ["Te", "9d", 0.402, 0, 0], ["Te", "9e", 0.8366, 0, 0.5], ["Te", "18f", 0.0297, 0.5642, 0.398], ["Te", "18f", 0.0444, 0.1933, 0.1299]], "relaxed_in": "r²SCAN+rVV10", "starting_structure": "a measured one from the Crystallography Open Database"}, "values": {"refractive_index_at_long_wavelengths": 2.92, "electronic_permittivity": 8.52, "refractive_index_at_589_nm": 3.45, "birefringence_at_long_wavelengths": 0.024, "birefringence_at_589_nm": 0.002, "abbe_number": null, "onset_of_direct_absorption_at_1_per_μm_eV": 1.81, "onset_above_band_gap_eV": 0.08, "onset_of_direct_absorption_at_10_per_μm_eV": 2.56, "direct_absorption_at_589_nm_per_μm": 3.9, "efficiency_of_an_ideal_solar_cell_0.5_μm_thick_by_direct_absorption_percent": 25.0}, "ground_state": {"method": "r²SCAN+rVV10", "program": "dft", "energy_above_hull_meV_per_atom": 0, "magnetic_order": "none"}, "notes_on_the_results": {"notes": ["Every transition is moved up by 0.37 eV, which makes the least direct gap 1.73 eV, as in HSE06. That is also its band gap, to within 0.02 eV.", "The transition across r²SCAN+rVV10's least direct gap, at Γ, is allowed: its Kane energy 2|p|²/m is 1.07 eV, as a mean over polarisations (0.00 across c and 3.2 along c).", "Some polarisation reaches 1 per μm at 1.77 eV, and at 1.91 eV all of them do, a spread of 0.14 eV. By axis, it is first reached at 1.91 eV across c and 1.77 eV along c.", "Up to 9 eV, the mean ε₂, smoothed, has a peak of 14 at 3.7 eV.", "Light of 589 nm lies above the direct gap, so the index there is the real part of a complex one, which we haven't tested and which can change fast with the wavelength. The mean index rises by 0.3830 from 656 to 486 nm, for an Abbe number of 6.4, which doesn't count, since the crystal absorbs at or near those wavelengths.", "Sunlight (AM1.5G) offers 21.9 mA/cm² above the band gap of 1.72 eV, of which a film 500 nm thick on a mirror, with no reflection at its front, absorbs 19.2. With only the radiative loss of a perfect absorber with that gap, a film's efficiency would be 25.0%.", "Spin–orbit coupling, which is left out, narrows the least direct gap by 0.17 eV, and may move the onsets by as much. The absorption at 589 nm could then be much stronger.", "The remaining notes are on the crystal's structure and ground state.", "The ground state's band edges weren't searched for again with spin–orbit coupling, so its gap with that may be too wide."]}, "run_times": {"this_property": ["HSE06 single point with band energies (34 atoms, 4 k-points, bands at 3 k-points): 74 s on 32 vCPUs (AMD EPYC).", "r²SCAN+rVV10 single point with independent-particle optics, 2 runs (34 atoms, 3×3×3 k-mesh): 65 s (1 k-point for the optics, 57 empty bands) and 19 min (208 empty bands) on 16 vCPUs.", "Together these used 5.9 vCPU-hours."]}}